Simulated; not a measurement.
{"formula": "Y2Mg2Co", "space_group": "C2/c", "property": "orbital make-up of the electronic states", "method": {"name": "r²SCAN, with Löwdin's projections of the states", "program": "our DFT code", "known_error": "In our tests on 61 crystals, our DFT code and VASP agreed within 0.05 eV on a centre and 1 point on a share nine times in ten, but another choice of orbitals often changes a share by 10 to 60% of itself, and typically moves a centre by 0.1 eV, or by 0.3 for an early metal's d and 0.7 for a metal's p."}, "notes": ["Our DFT code projects the states on free atoms' orbitals, made orthogonal by Löwdin's method, and our own script averages over energy, so counts and shares are approximate.", "A shell's centre is the mean energy of the middle 80% of its filled states, over all its element's atoms, and its marks are the means around their 10% and 90% points. Its count includes its share of the bonds, so a formally empty shell has one too.", "Energies are from the Fermi level, and states are counted down to −12 eV, or −17 for Y 4d. A shell may have gaps between its marks, so its centre is a mean and needn't be a level. Weight in a distant band can pull a mark far out, and the centre too.", "Densities of states are of both spins, and are converged to about 5%, except beside narrow peaks and in dips. Those at the Fermi level are averaged over about 0.1 eV, so beside a steep edge they take in its tail.", "The rest of the states lies in shells that aren't named, such as most elements' outer s, or in no orbital, as between the atoms. Most metals' empty p shells aren't projected on, so their neighbours' counts and shares take in part of that weight.", "The d shell of Y is wide enough to take in part of the neighbours' states, so its weight in the filled states and at the Fermi level can be too high.", "The remaining notes are on the crystal's structure and ground state.", "r²SCAN puts the magnetic metals Cr, Fe and Co too low in energy beside many of their compounds, so one that has been made can seem unstable, most of all where that element is among its competing phases.", "r²SCAN can give a metal moments that are too large, or that the real one lacks, and can choose the wrong order."], "values": {"filled_shells": {"Y 4d": {"electrons_per_atom": 2.3, "centre_eV": -1.41, "lower_mark_eV": -3.2, "upper_mark_eV": -0.3}, "Co 3d": {"electrons_per_atom": 8.0, "centre_eV": -1.82, "lower_mark_eV": -2.8, "upper_mark_eV": -0.8}}, "states_at_the_fermi_level_per_eV_per_atom": 0.65, "mean_states_per_eV_per_atom_in_ranges_from_the_fermi_level": {"−1.5 to 0 eV": 1.01, "−0.3 to 0 eV": 0.63, "0 to 0.3 eV": 0.82, "0 to 1.5 eV": 0.86}, "shares_at_the_fermi_level_percent": {"Y 4d": 58, "Co 3d": 13, "the rest": 29}, "states_at_the_fermi_level_per_eV_per_atom_of_its_element": {"Y 4d": 0.95, "Co 3d": 0.41}}, "structure": {"cell": {"a": 7.901, "b": 12.982, "c": 5.942, "beta": 127.43}, "sites": [["Y", "8f", 0.1827, 0.1621, 0.1635], ["Mg", "8f", 0.1804, 0.4253, 0.2302], ["Co", "4e", 0, 0.0013, 0.25]], "relaxed_in": "r²SCAN", "starting_structure": "a calculated one from the Alexandria database"}, "ground_state": {"method": "r²SCAN", "program": "our DFT code", "energy_above_hull_meV_per_atom": 111, "magnetic_order": "antiferromagnetic"}, "notes_on_the_results": {"notes": ["Within 1.5 eV of the Fermi level the density of states, per eV and atom and averaged over about 0.1 eV, is highest (1.72) at −1.10 eV. It stays above half of that from −1.93 to −0.48 eV, which reaches beyond those 1.5 eV. Within 1.5 eV of the Fermi level it is lowest (0.59) at −0.30 eV."]}, "run_times": {"this_property": ["Our DFT code, r²SCAN single point with density of states (10 atoms, 7×7×7 k-mesh, 13×13×13 k-mesh for the density of states, spin-polarised): 9.8 min on 16 vCPUs (Intel Xeon)."]}}